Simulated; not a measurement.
{"formula": "SrLa5Te8", "space_group": "I-4", "property": "Bader charges", "method": {"name": "r²SCAN+rVV10, with Bader's analysis of the density", "program": "our DFT code", "known_error": "In our tests on over 100 crystals, our DFT code's and VASP's mean charges of an element differed by 0.01 e in the median, and by about 0.3 e at most, in perchlorates, where our DFT code's match a calculation with all the electrons."}, "notes": ["A Bader charge is not an oxidation state: in a salt it's usually smaller, and in an alloy it also counts how the atoms share the space.", "Our own script averages the atoms' charges, and gives any maximum of the density on a bond between two like atoms of a non-metal or metalloid to those atoms.", "Electrons between the atoms, as in an electride, count as an atom's unless the density has a maximum there.", "The values leave out spin–orbit coupling."], "structure": {"cell": {"a": 9.699, "c": 9.7}, "sites": [["Sr", "2a", 0, 0, 0], ["La", "2c", 0, 0.5, 0.25], ["La", "8g", 0.1259, 0.2507, 0.6283], ["Te", "8g", 0.0752, 0.3275, 0.9516], ["Te", "8g", 0.0758, 0.1766, 0.3052]], "relaxed_in": "r²SCAN+rVV10", "starting_structure": "a calculated one from the Alexandria database"}, "values": {"mean_charges_e": {"Sr": 1.45, "La": 1.67, "Te": -1.22}, "mean_basin_volumes_Å3": {"Sr": 19.6, "La": 23.4, "Te": 40.0}}, "ground_state": {"method": "r²SCAN+rVV10", "program": "our DFT code", "energy_above_hull_meV_per_atom": 1, "magnetic_order": "none"}, "notes_on_the_results": {"notes": ["The remaining notes are on the crystal's structure and ground state.", "The ground state's Fermi level lies about 0.4 eV above a gap of about 1.5 eV, with 1 electron between them for every 14 atoms."]}, "run_times": {"this_property": ["Our DFT code, r²SCAN+rVV10 single point with Bader charges (14 atoms, 192 k-points): 35 s on 16 vCPUs (AMD EPYC)."]}}